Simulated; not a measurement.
{"property": "core-level binding energies and their shifts (XPS)", "surface": "bare amorphous InGaZnO₄", "species": "The face's own top atoms, with nothing added.", "structure_from": "r²SCAN+rVV10 in our DFT code relaxed it.", "slab": "The slab was cut from a glass that the learned potential PET-MAD-S 1.6 quenched from the melt, and that r²SCAN+rVV10 relaxed to zero stress. Its lower part is held, and carries three split water molecules. That potential placed the water, and annealed the slab, and r²SCAN+rVV10 then chose among several forms. Here its cell has 51 O, 12 Zn, 12 In, 12 Ga and 6 H in all, on 1.16 nm². This is one patch of 1.2 nm² of one glass, whose sites differ from each other and from other patches'.", "definition": "A binding energy is the energy that takes one electron out of that atom's core shell, with the other electrons relaxed and the nuclei held, as in the main line of an X-ray photoelectron spectrum (XPS). It counts from the clean face's vacuum level, with the substrate's own lines held where they are on the clean face, as spectra are aligned in practice. A measured spectrum counts from the sample's Fermi level, and so lies several eV lower, so it's the distances between the lines here, the substrate's included, that compare with one. A shift is this line less the other, so that a positive one is a higher binding energy. Its initial-state part is the change in the depth of the shell's Kohn–Sham level without a hole, and its final-state part is the rest, which is negative where the hole is better screened. Satellites, multiplets and vibrations are left out.", "method": "Plane-wave PAW DFT in VASP 6.6.1, in r²SCAN, HSE06 and PBEsol, all on that one structure, with a cutoff of 450 eV, real-space projectors, Gaussian smearing of 0.05 eV, the Γ point, and the Coulomb kernel cut off across the vacuum. The PAW files are O, Zn, In_d, Ga_d and H. Each energy is the difference of two self-consistent total energies, with and without the hole (ΔSCF). The hole is spherical and has no spin, and the rest of the core is frozen. The runs have no spin. The electron leaves the slab. Our own classical correction turns the thin slab, with a hole in every cell, into a thick solid with one hole. It treats the hole as a charge in a layered dielectric (after Komsa and Pasquarello, Phys. Rev. Lett. 110, 095505, 2013), whose permittivity is the slab's own answer to a field in r²SCAN. With a hole the bands' fillings are held, with few or no empty bands, so VASP's warnings of too few bands and of their order are expected. The energy is minimised until a step gains under 3 meV, or for at most 16 steps (twice, if those still gain over 30), in PBEsol from the ground state's orbitals, and then in each other functional from the last one's. That aims at the state which grows out of the ground state, though where the hole pulls an empty level down, electrons can drift into it. Charges are Bader's, from critic2, and count the hole's own. They're only a rough guide to a shift, since a hole makes its atom's basin swell, and the border between two atoms of one element moves easily. A bond here is a distance within about 0.4 Å of the sum of two covalent radii.", "scale": "The calculation gives only differences, so each functional is made to match one measured line of each element, which no shift depends on: Ga 2p3/2 at 1116.4 eV from the Fermi level in gallium (as given by the X-Ray Data Booklet), with HSE06 made to match r²SCAN on GaMe3 gas instead; Zn 2p3/2 at 1021.8 eV from the Fermi level in zinc (as given by the X-Ray Data Booklet), with HSE06 made to match r²SCAN on ZnMe2 gas instead; O 1s at 539.9 eV in H2O gas (as given by Ozaki et al., 2016); In 3d5/2 at 443.9 eV from the Fermi level in indium (as given by the X-Ray Data Booklet), with HSE06 made to match r²SCAN on InMe3 gas instead. ", "known_errors": "Our lab check was on OH, water and small molecules on oxides, half of them on TiO₂. r²SCAN missed 14 measured shifts between two lines of one element in one sample by 0.30 eV on average, or 11% of their mean size (HSE06 by 0.31 eV and PBEsol by 0.29 eV), and by 1.1 at most, and had the right sign in 14 of the 14 of 0.2 eV or more. It missed 4 distances between lines of unlike elements by 0.34 eV on average, or 0.16% (HSE06 by 0.26 eV and PBEsol by 0.53 eV), and by 0.5 at most. That met our own marks. It had no case like this one, with such a species on this sort of substrate, so these values' errors may be larger. The scale of Ga, Zn and In is set in a metallic crystal, and carries over to other materials less well. On such scales r²SCAN's binding energies of gases were off from measurements by -0.1 to +0.1 eV for Sn, -1.2 to -0.3 eV for Ti, -1.1 to -0.3 eV for Cr, +0.3 to +0.4 eV for Fe and +0.2 to +0.9 eV for Co (at most 0.3%), and no other element was tested. A distance between such a line and another element's has that error too, and shifts between like compounds should be surer. On the molecules by which we chose the PAW files, r²SCAN's shifts differed on average from those of all-electron PySCF, whose whole core relaxes, by 0.04 eV for Ga (2%; 4 molecules; 0.29 eV in the final-state part alone), 0.14 eV for Zn (6%; 3 molecules; 0.29 eV in the final-state part alone), 0.03 eV for O (2%; 8 molecules; 0.05 eV in the final-state part alone) and 0.04 eV for In (2%; 3 molecules; 0.08 eV in the final-state part alone). In tests on a few insulators and semiconductors, a line moved by 0.03 eV on average and 0.16 at most with the holes twice as far apart, at the same coverage (21 holes, in PBEsol); by 0.03 eV on average and 0.10 at most with a thicker slab (9 holes, in PBEsol); by 0.01 eV on average and 0.08 at most with a finer k-mesh (15 holes, in PBEsol); by 0.03 eV on average and 0.13 at most with a cutoff of 600 eV and exact projectors (9 holes, in r²SCAN). Between our thin slabs of one compound, the distance of the substrate's own lines from each other varies by up to about 0.4 eV (0.7 in SrTiO₃). A line also depends on its structure: bonds 0.02 Å shorter moved one molecule's Hf 4f by 0.22 eV.", "substrate": {"about": "Its own lines are of a hole on one atom near the clean slab's middle, which is only 5 Å under its outermost atoms, moved by their initial-state shifts to the mean of that element's atoms there.", "binding_energy_eV": {"In 3d5/2": {"r²SCAN": 450.38, "HSE06": 450.5, "PBEsol": 450.19}, "Ga 2p3/2": {"r²SCAN": 1123.01, "HSE06": 1123.15, "PBEsol": 1122.76}, "Zn 2p3/2": {"r²SCAN": 1027.16, "HSE06": 1027.3, "PBEsol": 1027.0}, "O 1s": {"r²SCAN": 536.04, "HSE06": 536.05, "PBEsol": 536.09}}, "standard_deviation_of_those_atoms'_levels_in_r²SCAN_eV": {"In": 0.25, "Ga": 0.2, "Zn": 0.23, "O": 0.27}, "electronic_permittivity_in_the_slab's_middle_in_r²SCAN": 4.2}, "lines": [{"line": "Ga 2p3/2", "atom": "Ga1", "which_is": "Ga bonded to 4 O", "atoms_like_it_with_itself": 1, "bond_lengths_ang": {"O": [1.77, 1.84, 1.89, 1.9]}, "height_over_the_clean_face's_outermost_heavy_atom_ang": -2.5, "binding_energy_eV": {"r²SCAN": 1122.68, "HSE06": 1122.81, "PBEsol": 1122.51}, "shifts": [{"from": "the substrate's own line", "eV": {"r²SCAN": -0.33, "HSE06": -0.35, "PBEsol": -0.25}, "initial-state_part_in_r²SCAN_eV": -0.59, "final-state_part_in_r²SCAN_eV": 0.26}], "in_r²SCAN": {"bader_charge_without_and_with_the_hole_e": [1.88, 2.27], "correction_for_the_hole's_images_already_included_eV": 2.42}}, {"line": "Ga 2p3/2", "atom": "Ga2", "which_is": "Ga bonded to 4 O", "atoms_like_it_with_itself": 4, "bond_lengths_ang": {"O": [1.78, 1.86, 1.9, 1.92]}, "height_over_the_clean_face's_outermost_heavy_atom_ang": -1.2, "binding_energy_eV": {"r²SCAN": 1123.17, "HSE06": 1123.3, "PBEsol": 1122.99}, "shifts": [{"from": "the substrate's own line", "eV": {"r²SCAN": 0.16, "HSE06": 0.15, "PBEsol": 0.23}, "initial-state_part_in_r²SCAN_eV": -0.13, "final-state_part_in_r²SCAN_eV": 0.29}], "in_r²SCAN": {"bader_charge_without_and_with_the_hole_e": [1.84, 2.22], "range_of_the_like_atoms'_initial-state_shifts_from_this_one_eV": [-0.02, 0.22], "correction_for_the_hole's_images_already_included_eV": 2.55}}, {"line": "Zn 2p3/2", "atom": "Zn3", "which_is": "Zn bonded to 3 O", "atoms_like_it_with_itself": 1, "bond_lengths_ang": {"O": [1.89, 1.92, 1.96]}, "height_over_the_clean_face's_outermost_heavy_atom_ang": -3.0, "binding_energy_eV": {"r²SCAN": 1027.48, "HSE06": 1027.62, "PBEsol": 1027.36}, "shifts": [{"from": "the substrate's own line", "eV": {"r²SCAN": 0.32, "HSE06": 0.33, "PBEsol": 0.36}, "initial-state_part_in_r²SCAN_eV": 0.18, "final-state_part_in_r²SCAN_eV": 0.14}], "in_r²SCAN": {"bader_charge_without_and_with_the_hole_e": [1.31, 1.89], "correction_for_the_hole's_images_already_included_eV": 2.37}}, {"line": "Zn 2p3/2", "atom": "Zn4", "which_is": "Zn bonded to 3 O", "atoms_like_it_with_itself": 2, "bond_lengths_ang": {"O": [1.87, 1.9, 1.94]}, "height_over_the_clean_face's_outermost_heavy_atom_ang": -1.9, "binding_energy_eV": {"r²SCAN": 1028.13, "HSE06": 1028.32, "PBEsol": 1027.95}, "shifts": [{"from": "the substrate's own line", "eV": {"r²SCAN": 0.98, "HSE06": 1.03, "PBEsol": 0.95}, "initial-state_part_in_r²SCAN_eV": 0.88, "final-state_part_in_r²SCAN_eV": 0.1}], "in_r²SCAN": {"bader_charge_without_and_with_the_hole_e": [1.25, 1.82], "range_of_the_like_atoms'_initial-state_shifts_from_this_one_eV": [0.0, 0.3], "correction_for_the_hole's_images_already_included_eV": 2.44}}, {"line": "O 1s", "atom": "O5", "which_is": "O bonded to Ga and In", "atoms_like_it_with_itself": 2, "bond_lengths_ang": {"Ga": [1.78], "In": [2.0]}, "height_over_the_clean_face's_outermost_heavy_atom_ang": 0.0, "binding_energy_eV": {"r²SCAN": 535.19, "HSE06": 535.19, "PBEsol": 535.37}, "shifts": [{"from": "the substrate's own line", "eV": {"r²SCAN": -0.85, "HSE06": -0.86, "PBEsol": -0.71}, "initial-state_part_in_r²SCAN_eV": -0.94, "final-state_part_in_r²SCAN_eV": 0.09}], "in_r²SCAN": {"bader_charge_without_and_with_the_hole_e": [-1.15, -0.7], "range_of_the_like_atoms'_initial-state_shifts_from_this_one_eV": [0.0, 0.08], "correction_for_the_hole's_images_already_included_eV": 2.64}}, {"line": "In 3d5/2", "atom": "In6", "which_is": "In bonded to 4 O", "atoms_like_it_with_itself": 1, "bond_lengths_ang": {"O": [1.98, 2.0, 2.08, 2.29]}, "height_over_the_clean_face's_outermost_heavy_atom_ang": -1.1, "binding_energy_eV": {"r²SCAN": 450.23, "HSE06": 450.31, "PBEsol": 450.14}, "shifts": [{"from": "the substrate's own line", "eV": {"r²SCAN": -0.16, "HSE06": -0.2, "PBEsol": -0.06}, "initial-state_part_in_r²SCAN_eV": -0.35, "final-state_part_in_r²SCAN_eV": 0.19}], "in_r²SCAN": {"bader_charge_without_and_with_the_hole_e": [1.81, 2.25], "correction_for_the_hole's_images_already_included_eV": 2.55}}, {"line": "O 1s", "atom": "O7", "which_is": "O bonded to 2 Ga and Zn", "atoms_like_it_with_itself": 1, "bond_lengths_ang": {"Ga": [1.86, 1.95], "Zn": [1.89]}, "height_over_the_clean_face's_outermost_heavy_atom_ang": -3.1, "binding_energy_eV": {"r²SCAN": 536.43, "HSE06": 536.42, "PBEsol": 536.5}, "shifts": [{"from": "the substrate's own line", "eV": {"r²SCAN": 0.4, "HSE06": 0.38, "PBEsol": 0.41}, "initial-state_part_in_r²SCAN_eV": 0.19, "final-state_part_in_r²SCAN_eV": 0.21}], "in_r²SCAN": {"bader_charge_without_and_with_the_hole_e": [-1.27, -0.78], "correction_for_the_hole's_images_already_included_eV": 2.39}}, {"line": "O 1s", "atom": "O8", "which_is": "O bonded to Zn and 2 Ga", "atoms_like_it_with_itself": 1, "bond_lengths_ang": {"Zn": [1.82], "Ga": [1.86, 1.89]}, "height_over_the_clean_face's_outermost_heavy_atom_ang": -0.9, "binding_energy_eV": {"r²SCAN": 537.14, "HSE06": 537.16, "PBEsol": 537.25}, "shifts": [{"from": "the substrate's own line", "eV": {"r²SCAN": 1.1, "HSE06": 1.12, "PBEsol": 1.16}, "initial-state_part_in_r²SCAN_eV": 0.66, "final-state_part_in_r²SCAN_eV": 0.44}], "in_r²SCAN": {"bader_charge_without_and_with_the_hole_e": [-1.25, -0.75], "correction_for_the_hole's_images_already_included_eV": 2.58}}, {"line": "O 1s", "atom": "O9", "which_is": "O bonded to Ga, Zn and In", "atoms_like_it_with_itself": 1, "bond_lengths_ang": {"Ga": [1.85], "Zn": [1.87], "In": [2.17]}, "height_over_the_clean_face's_outermost_heavy_atom_ang": -2.0, "binding_energy_eV": {"r²SCAN": 536.06, "HSE06": 536.05, "PBEsol": 536.16}, "shifts": [{"from": "the substrate's own line", "eV": {"r²SCAN": 0.02, "HSE06": 0.01, "PBEsol": 0.08}, "initial-state_part_in_r²SCAN_eV": -0.07, "final-state_part_in_r²SCAN_eV": 0.09}], "in_r²SCAN": {"bader_charge_without_and_with_the_hole_e": [-1.25, -0.77], "correction_for_the_hole's_images_already_included_eV": 2.44}}, {"line": "O 1s", "atom": "O10", "which_is": "O bonded to Ga, Zn and In", "atoms_like_it_with_itself": 1, "bond_lengths_ang": {"Ga": [1.83], "Zn": [1.9], "In": [2.16]}, "height_over_the_clean_face's_outermost_heavy_atom_ang": -2.1, "binding_energy_eV": {"r²SCAN": 536.5, "HSE06": 536.52, "PBEsol": 536.56}, "shifts": [{"from": "the substrate's own line", "eV": {"r²SCAN": 0.47, "HSE06": 0.48, "PBEsol": 0.47}, "initial-state_part_in_r²SCAN_eV": 0.35, "final-state_part_in_r²SCAN_eV": 0.12}], "in_r²SCAN": {"bader_charge_without_and_with_the_hole_e": [-1.25, -0.77], "correction_for_the_hole's_images_already_included_eV": 2.44}}, {"line": "O 1s", "atom": "O11", "which_is": "O bonded to 3 Ga", "atoms_like_it_with_itself": 1, "bond_lengths_ang": {"Ga": [1.87, 1.91, 1.95]}, "height_over_the_clean_face's_outermost_heavy_atom_ang": -2.8, "binding_energy_eV": {"r²SCAN": 535.98, "HSE06": 536.0, "PBEsol": 536.08}, "shifts": [{"from": "the substrate's own line", "eV": {"r²SCAN": -0.05, "HSE06": -0.05, "PBEsol": -0.01}, "initial-state_part_in_r²SCAN_eV": -0.31, "final-state_part_in_r²SCAN_eV": 0.26}], "in_r²SCAN": {"bader_charge_without_and_with_the_hole_e": [-1.31, -0.8], "correction_for_the_hole's_images_already_included_eV": 2.43}}, {"line": "O 1s", "atom": "O12", "which_is": "O bonded to 3 Ga", "atoms_like_it_with_itself": 1, "bond_lengths_ang": {"Ga": [1.85, 1.89, 1.92]}, "height_over_the_clean_face's_outermost_heavy_atom_ang": -1.5, "binding_energy_eV": {"r²SCAN": 537.15, "HSE06": 537.17, "PBEsol": 537.2}, "shifts": [{"from": "the substrate's own line", "eV": {"r²SCAN": 1.11, "HSE06": 1.12, "PBEsol": 1.12}, "initial-state_part_in_r²SCAN_eV": 0.73, "final-state_part_in_r²SCAN_eV": 0.38}], "in_r²SCAN": {"bader_charge_without_and_with_the_hole_e": [-1.28, -0.77], "correction_for_the_hole's_images_already_included_eV": 2.52}}, {"line": "O 1s", "atom": "O13", "which_is": "O bonded to 2 Ga", "atoms_like_it_with_itself": 1, "bond_lengths_ang": {"Ga": [1.81, 1.82]}, "height_over_the_clean_face's_outermost_heavy_atom_ang": -0.4, "binding_energy_eV": {"r²SCAN": 535.7, "HSE06": 535.72, "PBEsol": 535.82}, "shifts": [{"from": "the substrate's own line", "eV": {"r²SCAN": -0.34, "HSE06": -0.33, "PBEsol": -0.27}, "initial-state_part_in_r²SCAN_eV": -0.66, "final-state_part_in_r²SCAN_eV": 0.32}], "in_r²SCAN": {"bader_charge_without_and_with_the_hole_e": [-1.19, -0.71], "correction_for_the_hole's_images_already_included_eV": 2.61}}], "agreement_of_the_functionals": {"shifts_whose_sign_they_agree_on": 10, "shifts_whose_sign_they_disagree_on": 0, "other_shifts_within_0.1_eV_of_zero_in_one_or_more": 3, "their_mean_span": "0.07 eV, or 14% of the shifts' mean size"}, "structure": {"about": "In Å, with z along the outward normal. The atoms with lines are numbered, and the slab's nearest atoms follow.", "cell_ang": [[10.829, 0.0, 0.0], [0.318, 10.751, 0.0], [0.0, 0.0, 22.0]], "atoms": ["Ga1 0.00 0.00 0.00", "Ga2 -4.78 1.75 1.31", "Zn3 -11.63 5.18 -0.50", "Zn4 -6.52 -3.18 0.56", "O5 -4.22 0.56 2.50", "In6 -2.74 -0.21 1.38", "O7 -9.74 5.09 -0.61", "O8 -5.08 3.55 1.62", "O9 -6.14 -1.35 0.52", "O10 -8.07 7.33 0.37", "O11 -7.18 4.54 -0.30", "O12 -6.67 1.66 0.97", "O13 -8.12 4.55 2.14", "O -0.79 0.04 1.58", "Ga -6.94 3.51 1.24", "Zn -3.87 4.75 0.97", "Ga -8.50 5.58 0.68", "O -0.43 1.28 -1.25", "Ga -7.25 0.09 0.18", "O 1.84 -0.40 0.07", "O -0.35 -1.61 -0.96", "O -3.49 1.41 -0.05", "Ga -8.41 4.22 -1.73", "O -13.01 5.44 0.81", "O -5.17 -4.46 0.01", "O -12.29 4.02 -1.94", "O -3.32 -1.79 0.17", "In -8.82 8.63 -1.18", "In -4.86 -1.24 -1.22", "O -12.66 6.97 -1.56", "O -7.00 -5.75 -2.68", "O -6.50 0.13 -1.55", "Ga -5.62 -4.80 -1.78", "O -8.37 2.37 -1.70", "Zn -13.10 5.68 -2.88", "Zn -13.64 7.12 0.16", "O -9.23 4.47 -3.47"]}, "run_times": ["the ground state of a slab in VASP, in PBEsol and then r²SCAN and then HSE06, with its answer to a field (93 atoms): 1,483 s on 16 vCPUs (AMD EPYC).", "a core hole of a slab in VASP, in PBEsol and then r²SCAN and then HSE06, 17 runs (93 atoms): 809 to 1,599 s each on 16 vCPUs (AMD EPYC, Intel Xeon)."]}